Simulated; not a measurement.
{"formula": "LaMgAg2Al", "space_group": "I-4m2", "property": "Bader charges", "method": {"name": "r²SCAN, with Bader's analysis of the density", "program": "our DFT code", "known_error": "In our tests on over 100 crystals, our DFT code's and VASP's mean charges of an element differed by 0.01 e in the median, and by about 0.3 e at most, in perchlorates, where our DFT code's match a calculation with all the electrons."}, "notes": ["A Bader charge is not an oxidation state: in a salt it's usually smaller, and in an alloy it also counts how the atoms share the space.", "Our own script averages the atoms' charges, and gives any maximum of the density on a bond between two like atoms of a non-metal or metalloid to those atoms.", "Electrons between the atoms, as in an electride, count as an atom's unless the density has a maximum there."], "structure": {"cell": {"a": 4.369, "c": 11.874}, "sites": [["La", "2a", 0, 0, 0], ["Mg", "2c", 0, 0.5, 0.25], ["Ag", "4e", 0, 0, 0.384], ["Al", "2d", 0, 0.5, 0.75]], "relaxed_in": "r²SCAN", "starting_structure": "a calculated one from the Alexandria database"}, "values": {"mean_charges_e": {"La": 1.54, "Mg": 1.45, "Ag": -1.72, "Al": 0.46}, "mean_basin_volumes_Å3": {"La": 24.7, "Mg": 7.3, "Ag": 31.5, "Al": 18.4}}, "ground_state": {"method": "r²SCAN", "program": "our DFT code", "energy_above_hull_meV_per_atom": 77, "magnetic_order": "none"}, "run_times": {"this_property": ["Our DFT code, r²SCAN single point with Bader charges (5 atoms, 864 k-points): 20 s on 4 vCPUs (AMD EPYC)."]}}